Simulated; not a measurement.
{"formula": "Pu2Br4F", "space_group": "R-3m", "property": "plasma frequency and Fermi velocity", "method": {"name": "r²SCAN+U (U = 1 eV on Pu)", "program": "The DFT code and BoltzTraP2 26.3.1", "known_error": "In our tests on 28 metals, its plasma frequencies missed the measured ones by 13% in the median and were mostly too high, most of all in the magnets Fe and FeSn, at 1.7 and 2.6 times the measured."}, "notes": ["BoltzTraP2 interpolated the bands from 290 irreducible k-points. The sums over the Fermi surface are at 300 K, without spin–orbit coupling. The plasma frequency is Drude's, unscreened. All electrons are taken to have one mean free path λ, which isn't calculated. Correlations that make electrons heavier are left out.", "In reality an actinide's 5f bands are much changed by spin–orbit coupling and by correlation, which are left out, so these figures are only a rough guide wherever those bands reach the Fermi level.", "These figures depend on the U, and this method can leave a real Mott insulator metallic.", "These are the figures of the magnetic order that is given, and can change much with that order.", "The remaining notes are on the crystal's structure and ground state.", "The ground state's moments on plutonium are the spins alone, without the orbital moments that spin–orbit coupling brings. The real moments on plutonium, and their order, may be quite different, and in many such metals they vanish.", "r²SCAN+U can choose the wrong magnetic order, or give one to a crystal that really has none."], "caution": "The crystal's structure or ground state is in some doubt; see the notes after the results.", "values": {"plasma_frequency_eV": 0.33, "rms_fermi_velocity_1e5_m_per_s": 0.25, "resistivity_times_mean_free_path_1e-16_ohm_m2": 130, "lowest_plasma_frequency_eV": 0.3, "highest_plasma_frequency_eV": 0.35, "resistivity_times_mean_free_path_along_best_axis_1e-16_ohm_m2": 125, "resistivity_times_mean_free_path_along_worst_axis_1e-16_ohm_m2": 141, "spin_polarisation_of_current_percent": 100}, "structure": {"cell": {"a": 5.151, "c": 26.59}, "sites": [["Pu", "6c", 0, 0, 0.085], ["Br", "6c", 0, 0, 0.2052], ["Br", "6c", 0, 0, 0.386], ["F", "3a", 0, 0, 0]], "relaxed_in": "r²SCAN+U (U = 1 eV on Pu)", "starting_structure": "a calculated one from the Alexandria database"}, "ground_state": {"method": "r²SCAN+U", "program": "dft", "energy_above_hull_meV_per_atom": 23, "magnetic_order": "ferromagnetic", "kind_of_order_is_decided_in_this_method": false}, "notes_on_the_results": {"notes": ["The plasma frequency is 0.35 eV in the ab plane and 0.30 along c, with a root mean square of 0.33.", "The resistivity times λ is 125 × 10⁻¹⁶ Ω m² in the ab plane and 141 along c, with a harmonic mean of 130.", "The mean plasma frequency is 0.33 eV for the majority spin and 0.00 eV for the minority spin, which add in squares. In these sums the two spins have 1.87 and 0.00 states per eV and atom. With one relaxation time, the current's spin polarisation is 100%, in favour of the majority spin.", "The remaining notes are on the crystal's structure and ground state.", "The magnetic order is undecided, since the lowest states are too close to rank with confidence.", "The crystal comes out as a metal with its U, which suits insulators: a U favours moments, and an order of charges or orbitals that would open a gap can be missed."]}, "run_times": {"this_property": ["r²SCAN+U single point with band energies, 5 runs (7 atoms, 512 k-points, spin-polarised): from 34 s (bands at 48 k-points) to 60 s (bands at 132 k-points) on 16 vCPUs (Intel Xeon), summing to 4.0 min.", "BoltzTraP2, band interpolation and Boltzmann transport, 3 runs (7 atoms, 2 bands): from 2 s (290 irreducible k-points) to 3 s (132 irreducible k-points) on 4 vCPUs, summing to 8 s.", "Together these used 64 vCPU-minutes."]}}